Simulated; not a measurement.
{"formula": "YGaO3", "space_group": "Pnma", "property": "barrier to an ion's migration", "of": {"ion": "Y", "charge": 3, "mechanism": "vacancy", "path": "the easiest"}, "method": {"name": "HSE06 in a supercell, on paths from nudged elastic bands in the learned potential PET-MAD", "program": "The DFT code, with UPET 0.3.1 and ASE 3.30 for the paths", "known_error": "In our tests on 21 barriers of charged defects in insulators, nearly all of them vacancies, HSE06 missed the measured one by 0.16 eV on average and was too low in 17, where r²SCAN missed by 0.13 eV; none of those had a charge of over 2, for which supercells err more; the highest of those barriers is about 2.7 eV."}, "notes": ["The barrier is the least energy, above the lowest form of one isolated vacancy, at which the hops that were found join into an endless path. The energy to make the vacancy, its binding to other defects, and zero-point motion are left out.", "The supercell has 80 atoms and repeats every 10.5 Å, with the crystal's lattice held. The vacancy is made by removing Y³⁺, against a uniform background charge, so no polaron goes with it. A real vacancy may take a lower charge than that. The lattice is r²SCAN's, and HSE06's own could give another barrier. The potential has no notion of charge, so its own energies may be those of another charge.", "The potential's own figures and the size corrections come from structures that the learned potential PET-MAD relaxed and DFT didn't. The potential was trained on r²SCAN, and has no notion of charge.", "Each energy has its own size correction, for the strain between the defect and its periodic copies, which the potential finds in a cell of 320 atoms. By a sum over point charges, the charge's interaction with its copies makes the barrier too high by about 1.9 eV divided by the static permittivity, which wasn't calculated.", "HSE06 samples the supercell's whole zone with one special k-point.", "The search follows a limited number of forms and hops, and can miss a lower path.", "Fixed settings of the search for hops, unless a run says otherwise: BFGS relaxes the defect's forms to 0.015 eV/Å or for 150 steps, whichever comes first. Each hop is first relaxed halfway along, in up to 5 of the roomiest ways past the atoms in between. Only hops that may bear on a barrier, and a few more, get a band, by one of those ways. Another way gets one only if its middle lies below that band's top, so a lower way can be missed. A band starts with 5 to 9 images between its ends, and has springs of 1 eV/Å² and the improved tangent. FIRE moves it to 0.3 eV/Å or for 25 steps, and then, with its top image climbing and looser limits for the others, to 0.04 eV/Å or for 80 steps. A band that passes a resting place is split there. A top image that hasn't settled is then moved on its own, by BFGS. A hop is given up if its ends relax to other places, if over 0.12 eV/Å is left on its top image, or if an atom jumps over 2.2 Å between images. In a larger cell BFGS relaxes each form and saddle to 0.01 eV/Å or for 110 steps, with a saddle kept from moving along its band. Any band still running 120 minutes into the search is stopped, and so is any relaxation at 180 minutes.", "Fixed settings of DFT's correction of a hop: it takes up to 10 quasi-Newton steps, which start from the potential's force constants and move no atom over 0.2 Å. They end once the next is predicted to change the energy by under 0.02 eV, or 0.06 after the last that is allowed, and that change is added. A saddle whose first forces reach 0.15 eV/Å (rms) is also tested by a step off it, if any step is left. HSE06 takes its own such steps after the semilocal functional's, from that one's geometry and force constants wherever it has settled the cell.", "The remaining notes are on the crystal's structure and ground state.", "The gap in r²SCAN is typically 20 to 30% too narrow, by our tests."], "caution": "Some of these results are doubtful; see the notes after them.", "values": {"barrier_eV": 3.33, "path_crosses_the_crystal": "along a", "hops_calculated_in_DFT": [{"between": "two Y sites", "length_Å": 3.95, "direction": "along ⟨101⟩", "saddle_above_the_lowest_form_eV": 3.33}, {"between": "two Y sites", "length_Å": 3.85, "saddle_above_the_lowest_form_eV": 3.45}], "neighbours_of_the_moving_ion": {"at_the_limiting_saddle": "4 O at 2.07 to 2.23 Å, 2 more O at 2.84 Å and 4 Ga at 2.91 Å", "nearest_other_atom_there": "O at 3.38 Å", "nearest_O_there_had_they_not_moved": "1.58 to 2.30 Å", "nearest_O_when_it_is_on_its_lattice_site": "6 at 2.24 to 2.48 Å"}, "size_correction_in_the_barrier_eV": -0.03, "by_the_learned_potential_alone": {"barrier_eV": 3.28, "energies_along_the_limiting_hop_without_size_correction_eV": [0.0, 0.35, 1.9, 3.31, 2.27, 1.32, 0.73, 0.29, 0.0], "limiting_hop_bows_by_Å": 0.4}}, "structure": {"cell": {"a": 5.536, "b": 7.545, "c": 5.256}, "sites": [["Y", "4c", 0.0671, 0.25, 0.4821], ["Ga", "4a", 0, 0, 0], ["O", "4c", 0.4651, 0.25, 0.6057], ["O", "8d", 0.197, 0.5543, 0.6952]], "relaxed_in": "r²SCAN", "starting_structure": "a calculated one from the Materials Cloud three-dimensional crystals database, as copied in the data set Massive Atomic Diversity"}, "ground_state": {"method": "r²SCAN", "program": "dft", "energy_above_hull_meV_per_atom": 31, "magnetic_order": "none"}, "notes_on_the_results": {"notes": ["For comparison, r²SCAN by the DFT code puts the limiting saddle 3.41 eV above the same form of the vacancy, with the same correction for the cell's size, where HSE06 has 3.33.", "On the vacancy as r²SCAN had relaxed it, HSE06 found forces of 0.07 eV/Å (rms), for which the change from relaxing, under 0.02 eV, was only estimated. On the saddle as r²SCAN had relaxed it, HSE06 found forces of 0.07 eV/Å (rms), and took 1 step, which moved atoms by up to 0.07 Å.", "Of 6 candidate hops, the potential has a finished band for 3. With no correction for the cell's size, it has the limiting hop's top at 3.31 eV. The lowest hop that this calculation left to the potential is one of 3.69 Å along ⟨101⟩, with its top at 3.98 eV.", "HSE06's barrier was sought only for the easiest path. In the semilocal functional, the easiest path takes 3.41 eV, and joining hops into one network in all three directions takes 3.56 eV, by a calculation that rests partly on structures which only the potential relaxed.", "The potential's own barrier is rough, as any over 3 eV is, since a potential learns few cells that are so squeezed.", "In the supercell the potential has 3.31 eV for the saddle that limits its own easiest path, and on the same structures, with no atom moved, a second potential, PET-OMat, has 3.31 eV."]}, "run_times": {"this_property": ["HSE06 single point, 6 runs: from 7 s (20 atoms, 18 k-points) to 46 s (79 atoms, 1 k-point, charged cell) on 16 vCPUs (AMD EPYC), summing to 3.6 min.", "r²SCAN single point, 8 runs: from 13 s (20 atoms, 18 k-points) to 48 s (79 atoms, 1 k-point, charged cell) on 4 vCPUs, summing to 3.9 min.", "The learned potential PET-MAD, relaxations and nudged elastic bands for a vacancy's hops, then single points of the smaller cell in PET-OMat (79 atoms, at least 3 paths, minima and saddles relaxed again with 319 atoms): 3.6 min on 16 vCPUs (Intel Xeon).", "The learned potential PET-MAD, finite-difference Hessian to precondition DFT's steps, 3 runs (79 atoms): 66 to 99 s each on 4 vCPUs (AMD EPYC), summing to 4.4 min.", "Together these used 2.5 vCPU-hours."]}}